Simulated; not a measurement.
{"formula": "Ta3Ru4Zn", "space_group": "Pmmm", "property": "magnetic ground state among collinear orders", "method": {"name": "r²SCAN", "program": "dft", "known_error": "On metals with no moment on V to Ni or in an f shell in our tests, it told rightly whether a magnet has a net moment or is an antiferromagnet in 4 of 7, gave moments to 7 of 18 that have no magnetic order, and made weak magnets' moments several times too large. Its competing phases and elements may have used any of our builds. Put on one zero, their energies agreed within 0.13 meV per atom in nine of ten, but about one magnetic run in fifty ended in another state."}, "notes": ["The moments are spins alone, and a site's is that within a sphere whose radius is about 0.4 of its atom's shortest bond.", "A label such as Ru1 counts that element's sites, in the structure's order.", "The values with spin–orbit coupling rest on a further run, with no atom moved and the spins started along c. All the others leave it out.", "The polarisation is averaged over about 0.1 eV."], "caution": "Some of these results are doubtful; see the notes after them.", "structure": {"cell": {"a": 3.178, "b": 4.364, "c": 8.725}, "sites": [["Ta", "1a", 0, 0, 0], ["Ta", "2r", 0, 0.5, 0.2614], ["Ru", "1f", 0.5, 0.5, 0], ["Ru", "1h", 0.5, 0.5, 0.5], ["Ru", "2s", 0.5, 0, 0.2475], ["Zn", "1c", 0, 0, 0.5]], "relaxed_in": "r²SCAN", "starting_structure": "a calculated one from the Alexandria database"}, "values": {"magnetic_order": "ferromagnetic", "kind_of_order_is_decided_in_this_method": false, "net_moment_μB_per_formula_unit": 0.15, "magnetisation_T": 0.014, "site_moments_μB": {"Ru1": 0.15}, "spin_polarisation_at_fermi_level_percent": 7, "with_spin_orbit": {"net_spin_moment_μB_per_formula_unit": 0.0}, "without_it_on_the_same_k_points": {"net_spin_moment_μB_per_formula_unit": 0.14}, "list_of_orders": [{"order": "parallel spins", "energy_meV_per_magnetic_atom": 0}, {"order": "no moments", "energy_meV_per_magnetic_atom": 1.8}]}, "ground_state": {"method": "r²SCAN", "program": "dft", "energy_above_hull_meV_per_atom": 34}, "notes_on_the_results": {"notes": ["By their coarse meshes of k-points, the list's energies can be several meV off.", "The crystal lies 34 meV per atom above another structure of this formula, one built by analogy with a form of Ru₄ZnSi₃, in space group P4/mmm.", "The magnetic order is undecided, since the lowest states are too close to rank with confidence. The values are for one of them. DFT often gives a metal weak moments that the real one lacks, so this one's may not be real.", "No state is clearly lower than this one, of those found from seven collinear starts. The list's distances and energies, per magnetic atom, are from rougher runs with fewer k-points, on the structure relaxed from parallel spins. With the full k-points, and relaxed only where that promised a gain, the best other state lies 0.6 meV per magnetic atom higher. One rougher run, whose opposed spins are slight within the atomic spheres, ended 0.5 meV per magnetic atom above parallel spins, and isn't counted among the other states. The atoms that count as magnetic here are 1/4 of the Ru.", "The moments vanish in a run with spin–orbit coupling, so the magnetic order that is given may exist only without it."]}}